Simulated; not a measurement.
{"step": "CH3N* → CH3* + N*", "face": "Rh(111)", "about": "Part of a network of reactions for the thermal atomic layer deposition of Rh on itself. The slab was cut from the crystal at rev-vdW-DF2's lattice (a = 3.811 Å), and is 6.6 Å thick, with its lowest 50% of atoms held. In rev-vdW-DF2's tests of this slab with Cl, CO and an adatom, a finer k-mesh than the energies' moved an energy of adsorption by up to 0.01 eV (0.6%), a wider cell (where the site was the same) by 0.04 eV (2.1%), and more held layers by 0.06 eV (3.0%), where the percentages are of those energies' mean size. The clean slab has no moment in rev-vdW-DF2, but r²SCAN+rVV10 has a magnetic state that is 3 meV an atom lower, which isn't used.", "method": "Plane-wave PAW DFT in our DFT code. rev-vdW-DF2 made the structures and vibrations, from starts that learned potentials proposed, and r²SCAN+rVV10, optB88-vdW and RPBE are single points on those structures. optB88-vdW is close kin to rev-vdW-DF2, so their agreement shows little, and RPBE has no dispersion, so it binds large fragments too weakly. A star marks what is adsorbed. Each fragment is alone in its cell on a clean face, where a film that grows is crowded and rough. Energies are electronic, with no zero-point energy unless they say so. The slab is Rh64, with its lowest 32 atoms held, in a cell of 1.01 nm² by 22.5 Å, with a dipole correction. Its k-mesh is 2×2 shifted for structures and 3×3 shifted for energies, which are extrapolated from a Gaussian smearing of 0.2 eV. Each energy had a search for lower electronic states. rev-vdW-DF2's also tested for a magnet, and the other methods have spin only where it found one. Wavenumbers are with the slab held still, so by the reduced mass the stretch of a bond to one of its atoms is too low, by up to about half where that atom is much the lighter. Reactants and products are each at their lowest found, and apart, from runs that aren't among those timed here. Atoms count as bonded within 1.22 times the sum of their covalent radii plus 0.1 Å, and hollows of different stacking aren't told apart.", "search": "The learned potential PET-MAD began 18 scans and 40 guesses with the bonds half made, and refined the lowest, which it also tried at 24 other places. Another learned potential climbed from 32 copies of the lowest tops. DFT tried 2 of the lowest paths, and a lower one may exist. Moves between sites and conformers are taken to be faster than the step. One calculator jumped between all these structures, which is the likely cause of any warning on its trajectory's energy.", "known_errors": ["Against 15 barriers of small molecules on Ru, Rh, Ir and NiAl, derived from measurements (three are those of functionals that match molecular beams, one of them RPBE), the mean absolute error was 0.41 eV (46% of the mean size) in rev-vdW-DF2, 0.50 (55%) in r²SCAN+rVV10, 0.35 (39%) in optB88-vdW and 0.16 (18%) in RPBE. On average rev-vdW-DF2 put the 7 from the gas 0.56 eV (77%) too low, the 5 splittings on the surface 0.29 eV (31%) too low and the 3 recombinations 0.28 eV (22%) too high. In rev-vdW-DF2, 29 differences between them of over 0.2 eV (0.87 on average) were 58% off, and 86% had the right sign. So rev-vdW-DF2 missed our pass mark (0.2 eV and 25%, with differences under 50% off and 85% right in sign). RPBE met it. Trends between faces are barely tested. No measured case had a halogen, a precursor or a large ligand, or was on Mo or a silicide.", "A random 162 steps were searched again on PET-MAD alone, about three times as hard and from another seed. In rev-vdW-DF2 its top was over 0.1 eV lower (about 14% of a typical barrier) in 24, and that much higher in 11. Only 10 of the lower ones were converged saddles that lead to the products, and those were at most 0.5 eV lower.", "As a test of the program alone, VASP made r²SCAN+rVV10 single points on the same structures for 1099 steps of smaller fragments without spin. Its barriers differed from our DFT code's by a mean 0.004 eV (0.6% of their mean size), and by at most 0.03."], "outcome": "The top is a saddle that was converged on DFT's forces, with a negative curvature along its mode. DFT relaxations from its two sides gave the structures before and after it. Those could stop at 0.05 eV/Å, so either may be a shelf and no true minimum.", "top_above_the_reactants_eV": {"rev-vdW-DF2": 1.6, "r²SCAN+rVV10": 1.62, "optB88-vdW": 1.63, "RPBE": 1.68, "range": "0.08 eV, 5% of their mean size (0.03 eV without RPBE)"}, "reaction_energy_eV": {"rev-vdW-DF2": 0.35, "r²SCAN+rVV10": 0.16, "optB88-vdW": 0.47, "RPBE": 0.57, "range": "0.41 eV, 106% of their mean size (0.31 eV without RPBE)", "signs": "agree"}, "rates": {"about": "By transition-state theory, at kT/h over the highest in free energy of the top and the two sides, with no tunnelling, diffusion or count of equivalent paths. Where two fragments meet, a constant is per site, and is to be multiplied by both coverages. The adsorbate's atoms vibrate harmonically on a rigid slab, with imaginary modes and those under 50 cm⁻¹ raised to that, which understates the entropy of what is loosely bound.", "°C": [200, 300, 400], "forward": {"rev-vdW-DF2_zero_point_change_to_the_top_eV": -0.1, "rev-vdW-DF2_prefactor_over_the_top_at_300_°C_per_s": "8.5e+12", "log10_rate_constant_per_s": {"rev-vdW-DF2": [-3.1, -0.2, 1.8], "r²SCAN+rVV10": [-3.3, -0.4, 1.7], "optB88-vdW": [-3.5, -0.5, 1.5], "RPBE": [-3.9, -0.9, 1.2], "range": [0.8, 0.7, 0.6], "range_without_RPBE": [0.4, 0.3, 0.3]}}, "backward": {"rev-vdW-DF2_zero_point_change_to_the_top_eV": 0.06, "rev-vdW-DF2_prefactor_over_the_top_at_300_°C_per_s": "1.2e+13", "log10_rate_constant_per_s": {"rev-vdW-DF2": [-0.9, 1.6, 3.3], "r²SCAN+rVV10": [-3.0, -0.2, 1.8], "optB88-vdW": [0.1, 2.4, 4.0], "RPBE": [0.7, 2.9, 4.4], "range": [3.7, 3.1, 2.6], "range_without_RPBE": [3.1, 2.6, 2.2]}}}, "in_rev-vdW-DF2": {"apart": {"CH3N*": "N to 3 Rh", "CH3*": "C to 3 Rh", "N*": "N to 3 Rh"}, "along_the_path": {"before": {"eV_against_the_top_on_the_structures_mesh": -1.52, "parting_C1–N5_Å": 1.46, "bonded": "N to 3 Rh"}, "top": {"eV_against_the_top_on_the_structures_mesh": 0.0, "parting_C1–N5_Å": 1.93, "bonded": "C to 1 Rh; N to 3 Rh"}, "after": {"eV_against_the_top_on_the_structures_mesh": -1.02, "parting_C1–N5_Å": 3.07, "bonded": "C to 2 Rh; H to 1 Rh; N to 3 Rh"}}, "at_the_top": {"bonds_to_the_slab_Å": {"C1–Rh(s)": [2.31], "N5–Rh(s)": [1.92, 1.92, 1.94]}, "own_bonds_Å": {"C1–H2": 1.09, "C1–H3": 1.09, "C1–H4": 1.11}, "bader_charge_e": -0.52, "bader_charges_e": {"C1": -0.04, "H2": 0.06, "H3": 0.06, "H4": 0.06, "N5": -0.67}, "work_function_eV": {"clean": 5.43, "with_it": 5.0}, "d_band_centre_of_the_bonded_atoms_when_clean_eV": -1.77, "largest_move_of_a_slab_atom_Å": 0.16, "wavenumbers_cm-1": "523i 116 177 276 335 463 473 716 837 1132 1353 1374 2858 3054 3137", "structure_Å": "C1 0.00 0.00 2.45; H2 0.76 -0.62 2.93; H3 -0.16 0.97 2.92; H4 -0.95 -0.55 2.32; N5 1.25 0.71 1.16; Rh(s) -0.19 -0.12 0.15; Rh(s) 2.60 -0.13 0.08; Rh(s) 1.19 2.29 0.08"}}, "run_times": ["a search for a fragment's poses with the learned potential PET-MAD (69 atoms): 186 s on 16 vCPUs (AMD EPYC).", "a search for a step's saddles with the learned potential PET-MAD (69 atoms): 1,208 s on 16 vCPUs (AMD EPYC).", "rev-vdW-DF2 search for a saddle and its ends in our DFT code, with the learned potential PET-MAD choosing the steps (69 atoms): 638 s on 16 vCPUs (AMD EPYC).", "rev-vdW-DF2 relaxation of a slab in our DFT code (64 atoms): 27 s on 16 vCPUs (AMD EPYC).", "rev-vdW-DF2 single point on a slab in our DFT code, with a search for lower electronic states, 3 runs (64 to 69 atoms): 21 to 353 s each on 16 vCPUs (AMD EPYC).", "r²SCAN+rVV10 single point on a slab in our DFT code, with a search for lower electronic states, 2 runs (64 to 69 atoms): 103 to 230 s each on 16 vCPUs (AMD EPYC).", "optB88-vdW single point on a slab in our DFT code, with a search for lower electronic states, 2 runs (64 to 69 atoms): 43 to 83 s each on 16 vCPUs (AMD EPYC).", "RPBE single point on a slab in our DFT code, with a search for lower electronic states, 2 runs (64 to 69 atoms): 26 to 67 s each on 16 vCPUs (AMD EPYC).", "searches for saddles and their ends with a learned potential, and not DFT (69 atoms): 23 s on one shared H100.", "rev-vdW-DF2 force constants of an adsorbate by finite differences in our DFT code (69 atoms): 572 s on 16 vCPUs (AMD EPYC)."]}